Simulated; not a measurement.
{"formula": "LiClO4·3H2O", "space_group": "P6_3mc", "property": "relaxed structure and formation energy", "method": {"name": "r²SCAN+rVV10", "program": "dft", "known_error": "On molecular and organic crystals with hydrogen in our tests, none with a Hubbard U, it put 14 formation energies 0.1 eV per atom below their measured enthalpies, and made volumes 5% too small, on average. Its competing phases and elements may have used any of our builds. Put on one zero, their energies agreed within 0.13 meV per atom in nine of ten, but about one magnetic run in fifty ended in another state."}, "notes": ["The hull is built from a list of measured and predicted phases of these elements, in the same method. Most of those were relaxed by a learned potential and then loosely by DFT, which in a few left the potential's cell as it was.", "The formation energy leaves out zero-point energy, which matters with so much hydrogen.", "A label such as O1 counts that element's sites, in the structure's order.", "The formation energy is relative to bcc Li, H₂ molecules, Cl₂ molecules and O₂ molecules.", "Our list of phases has no other structure of this formula, so none was compared.", "The gap in r²SCAN+rVV10 is typically 20 to 30% too narrow, by our tests."], "values": {"formation_energy_eV_per_atom": -0.945, "energy_above_hull_meV_per_atom": 9, "cohesive_energy_eV_per_atom": 3.4, "band_gap_eV": 6.35, "gap_is_direct": false, "least_direct_gap_eV": 6.38, "density_g_per_cm3": 2.05, "volume_Å3_per_atom": 8.68, "magnetic_order": "none", "dimensions_of_bonding": 1, "is_polar": true, "nearest_neighbours_Å": {"H–O": 0.97, "Cl–O": 1.44, "Li–O": 2.08}, "neighbours": {"Li": "6 O at 2.08 Å [LiO₆ octahedron, angles 84 to 96°]", "H": "1 O at 0.97 Å, facing 1 O at 1.98 Å (O–H···O 161°)", "Cl": "4 O (1 at 1.44 and 3 at 1.45 Å)", "O1": "1 Cl at 1.44 Å", "O2": "2 H at 0.97 Å (106° apart) and 2 Li at 2.08 Å (Li–O–Li 79°)", "O3": "1 Cl at 1.45 Å"}, "shortest_distances_of_other_pairs_Å": {"Li–Li": 2.63}, "lowest_mixture_of_other_formulas": [{"formula": "LiCl·2H2O", "space_group": "P2_1/c", "share_of_atoms": 0.533, "formation_energy_eV_per_atom": -1.355, "structure_is_by_analogy": true}, {"formula": "O2", "space_group": "C2/m", "share_of_atoms": 0.267, "formation_energy_eV_per_atom": -0.068, "structure_is_from": "the Materials Project"}, {"formula": "H2O", "space_group": "R-3", "share_of_atoms": 0.2, "formation_energy_eV_per_atom": -1.067, "structure_is_from": "the Materials Project"}], "energy_above_that_mixture_meV_per_atom": 9}, "measured": ["Measured at an unlisted temperature: a = 7.719 Å and c = 5.455 Å (Sequeira et al., Acta Crystallographica B 31, 1735, 1975; COD 2106726). The relaxed volume is 7.5% smaller. In the measured cell, the relaxed fractional coordinates put every atom but H within 0.06 Å of its measured place, and every H within 0.27 Å. A measured place of H is often rough, above all where it was found with X-rays, which hardly see H and put it too near the atom that it is bonded to.", "The measured refractive index is 1.447, for light polarised along c, on a powder (Swanson et al., NBS Circular 539, 1959).", "The measured refractive index is 1.482, for light polarised in the basal plane, on a powder (Swanson et al., NBS Circular 539, 1959).", "Measured: density 1.89 g/cm³.", "Measured: formation enthalpy -1298 kJ/mol for LiClO4(H2O)3, or -0.8969 eV/atom (hexagonal).", "Measured: formation enthalpy -1298 kJ/mol for LiClO4(H2O)3 (hexagonal).", "Measured: volume 9.38 Å³/atom (diffraction)."], "structure": {"cell": {"a": 7.566, "c": 5.254}, "sites": [["Li", "2a", 0, 0, 0], ["H", "12d", 0.0653, 0.3345, 0.2561], ["Cl", "2b", "1/3", "2/3", 0.7268], ["O", "2b", "1/3", "2/3", 0.4525], ["O", "6c", 0.1227, 0.8773, 0.2499], ["O", "6c", 0.4375, 0.5625, 0.8218]], "relaxed_in": "r²SCAN+rVV10", "before_relaxation": {"source": "a measured one from the Crystallography Open Database", "space_group": "P6_3mc", "cell": {"a": 7.719, "c": 5.455}, "sites": [["Li", "2a", 0, 0, 0], ["H", "12d", 0.0791, 0.3138, 0.2298], ["Cl", "2b", "1/3", "2/3", 0.7217], ["O", "2b", "1/3", "2/3", 0.4576], ["O", "6c", 0.1221, 0.8779, 0.2487], ["O", "6c", 0.4348, 0.5652, 0.8102]]}}, "notes_on_the_results": {"notes": ["DFT reaches this structure both by itself and after a learned potential has taken the relaxation's first steps. No distortion of lower symmetry was looked for, except any that an order of spins or orbitals brings, so the crystal may be unstable against one.", "Its volume ends 7% smaller than in the measured structure from which it began. The calculation leaves out thermal and zero-point expansion.", "Through its 6 O, Li shares faces with 2 Li. Through its 4 O, Cl shares no corner.", "The strongest bonds, judged by their lengths, form chains and separate ClO₄ groups, and the shortest contact between those is H–O at 1.98 Å. Between atoms other than H it is O–O at 2.91 Å.", "No moments survive from a start with parallel spins.", "The band gap is indirect, from K to Γ. The least direct gap lies at Γ."]}, "run_times": {"relaxation_and_ground_state": ["r²SCAN+rVV10 single point, 2 runs (30 atoms, 45 k-points, spin-polarised): 19 s each on 4 vCPUs (Intel Xeon).", "r²SCAN+rVV10 relaxation, 4 runs (30 atoms): from 11 s (36 k-points, 6 steps) to 14 s (175 k-points, 2 steps) on 16 vCPUs (AMD EPYC), summing to 52 s.", "r²SCAN+rVV10 single point with band energies (30 atoms, 45 k-points, bands at 36 k-points): 9 s on 16 vCPUs (AMD EPYC).", "r²SCAN+rVV10 single point with band energies (30 atoms, 45 k-points, bands at 6 k-points): 11 s on 4 vCPUs (AMD EPYC).", "Together these used 20 vCPU-minutes."]}}